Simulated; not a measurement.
{"formula": "Na2Y2PaS6", "space_group": "C2/m", "property": "refractive index and optical absorption", "method": {"name": "r²SCAN+rVV10 by independent particles, moved to HSE06's gap, without excitons, local fields, phonons or spin–orbit coupling", "program": "dft", "known_error": "We have no test on magnets, and in our tests on 54 other crystals with direct gaps over 1.2 eV, it missed the refractive index measured below the gap by 3% on average."}, "notes": ["Spin–orbit coupling, which is left out, splits a partly filled f shell, and may change the gap and this spectrum markedly.", "The onsets share the error of HSE06's gap. We have no test on such magnets, and in our tests on four magnetic dioxides of actinides HSE06 missed the measured gap by 0.3 eV on average.", "Coordinates of k are in the reciprocal axes of the conventional cell.", "The remaining notes are on the crystal's structure and ground state.", "Few compounds of Pa have been made, so a missing competing phase is likelier than usual.", "A partly filled 5f shell has several states in r²SCAN, and a calculation can end in one that is up to 0.1 eV per atom above the lowest, with another gap and another ranking of the magnetic orders.", "r²SCAN puts the filled 5f levels of protactinium too high and the empty ones too low, so the real gap may be much wider than r²SCAN's.", "With spin–orbit coupling a gap in r²SCAN+rVV10 is usually too narrow, so it needn't be nearer the real one than the gap without.", "r²SCAN+rVV10 can choose the wrong magnetic order, or give one to a crystal that really has none."], "caution": "Some of these results are doubtful; see the notes after them.", "structure": {"cell": {"a": 6.922, "b": 11.965, "c": 6.951, "beta": 109.38}, "sites": [["Na", "4g", 0, 0.1685, 0], ["Y", "4h", 0, 0.3346, 0.5], ["Pa", "2c", 0, 0, 0.5], ["S", "4i", 0.2531, 0, 0.2729], ["S", "8j", 0.2393, 0.1679, 0.7263]], "relaxed_in": "r²SCAN+rVV10", "starting_structure": "a calculated one from the Alexandria database"}, "values": {"refractive_index_at_long_wavelengths": 2.21, "electronic_permittivity": 4.88, "refractive_index_at_589_nm": 2.49, "refractive_index_at_589_nm_by_polarisation": {"nearly perpendicular to the ab plane": 2.16, "at 5° from a": 2.64, "along b": 2.66}, "birefringence_at_long_wavelengths": 0.197, "birefringence_at_589_nm": 0.492, "abbe_number": null, "onset_of_direct_absorption_at_1_per_μm_eV": 1.91, "onset_above_band_gap_eV": 0.06, "onset_of_direct_absorption_at_10_per_μm_eV": 4.65, "direct_absorption_at_589_nm_per_μm": 6.4, "efficiency_of_an_ideal_solar_cell_0.5_μm_thick_by_direct_absorption_percent": 21.4}, "ground_state": {"method": "r²SCAN+rVV10", "program": "dft", "energy_above_hull_meV_per_atom": 46, "magnetic_order": "ferromagnetic", "kind_of_order_is_decided_in_this_method": false}, "notes_on_the_results": {"notes": ["Every transition is moved up by 1.27 eV, which makes the least direct gap 1.87 eV, as in HSE06. That is also its band gap, to within 0.02 eV.", "The transition across r²SCAN+rVV10's least direct gap, at the zone-boundary point k = (0, 1, 0), is weak: its Kane energy 2|p|²/m is 0.04 eV, as a mean over polarisations. The first transition at that point whose mean Kane energy is 1 eV or more lies 2.89 eV higher.", "Some polarisation reaches 1 per μm at 1.89 eV, and at 2.06 eV all of them do, a spread of 0.17 eV. The first polarisation lies at 10° from a and the last nearly perpendicular to the ab plane, 75° apart.", "Up to 9 eV, the mean ε₂, smoothed by 0.1 eV, has peaks of 1.4 at 2.2 eV, 6.8 at 5.1 eV and 7.5 at 8.1 eV.", "Light of 589 nm lies above the direct gap, so the index there is the real part of a complex one, which we haven't tested and which can change fast with the wavelength. The mean index doesn't rise from 656 nm to 486, where it is 2.44 and 2.21, so it has no Abbe number.", "Sunlight (AM1.5G) offers 18.2 mA/cm² above the band gap of 1.85 eV, of which a film 500 nm thick on a mirror, with no reflection at its front, absorbs 15.0. With only the radiative loss of a perfect absorber with that gap, a film's efficiency would be 21.4%. That is as uncertain as the absorption near the edge.", "The shift exceeds the gap that it corrects, so the strength of the absorption near the edge is uncertain. Where that absorption is strong, the index is uncertain too, even at long wavelengths. In a magnet one shift for all transitions is crude, and those within an ion's own shell, which colour many such crystals, are missing. With Pa, spin–orbit coupling could lower the edge by anything from almost nothing to about 1.2 eV, and no value from this spectrum is corrected for that. If p, d or f levels of Pa form a band edge, spin–orbit coupling mixes them, which can brighten a weak or forbidden transition, though not one that parity forbids, and can shrink the spread between polarisations. r²SCAN+rVV10 misplaces the f levels of Pa, so the transitions from or to them are unreliable.", "The remaining notes are on the crystal's structure and ground state.", "The ground state's moments on protactinium are the spins alone, without the orbital moments that spin–orbit coupling brings. The real moments on protactinium, and their order, may be quite different, or they may vanish.", "The magnetic order is undecided, since the lowest states are too close to rank with confidence.", "The gap depends on the order: in r²SCAN+rVV10 and on the same k-points, another state, with opposed spins and no net moment, has a gap that is 0.06 eV wider."]}, "run_times": {"this_property": ["HSE06 single point with band energies, 2 runs (11 atoms, 3×3×3 k-mesh, bands at 5 k-points, spin-polarised): 75 s to 1.8 min each on 16 vCPUs (AMD EPYC).", "PBEsol+U single point, 3 runs (11 atoms, 12 k-points, spin-polarised): 7 to 47 s each on 4 vCPUs (Intel Xeon), summing to 1.7 min.", "PBEsol+U search for the lowest filling of the orbitals (11 atoms, 12 k-points, spin-polarised, light settings): 72 s on 4 vCPUs (Intel Xeon).", "r²SCAN+rVV10 single point with independent-particle optics, 2 runs (11 atoms, 192 k-points, spin-polarised): 71 s (1 k-point for the optics, 39 empty bands) and 10 min (72 empty bands, k·p interpolation between the k-points) on 16 vCPUs (Intel Xeon).", "Together these used 4.1 vCPU-hours."]}}